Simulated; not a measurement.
{"formula": "Sc3Ag3Ge2Si", "space_group": "P-62m", "property": "optical response and colour of a metal", "method": {"name": "r²SCAN", "program": "our DFT code", "known_error": "In our tests on 21 metals, its reflectance near 633 nm missed the measured one by 4 percentage points in the median, but by 19 to 28 in copper, TiN and AuAl₂, and in an earlier test by 38 in VN."}, "notes": ["The spectrum is that of independent particles, without local fields or spin–orbit coupling. The free electrons' damping isn't calculated, but taken as 0.1 eV. The transitions between bands are smeared by 0.1 eV, and their lifetimes, which would smooth peaks and dips, are left out.", "A reflectance is a flat surface's at normal incidence, and the colour is that of its mirror reflection in daylight. They and ε are means over polarisations. The film is free-standing and has that mean ε, and the sunlight is AM1.5G. The sphere is far smaller than the wavelength, and a value for a range is a mean over photon energy.", "r²SCAN puts the filled d bands of Ag too high, so any transitions from them begin too low, in a true metal by some tenths of an eV."], "caution": "Some of these results are doubtful; see the notes after them.", "values": {"unscreened_plasma_energy_of_free_electrons_eV": null, "polarisation_of_plasmon_and_onset": "none, as they are those of the mean ε", "lowest_plasmon_eV": null, "interband_onset_eV": null, "reflectance_percent": {"450 nm": 48, "550 nm": 50, "633 nm": 48, "650 nm": 48}, "permittivity_at_633_nm": {"ε1": 8.6, "ε2": 19}, "interband_ε2": {"0.5 eV": 14, "0.75 eV": 22, "1 eV": 29, "1.25 eV": 28, "1.5 eV": 22, "2 eV": 19, "3 eV": 17, "5 eV": 8.8}, "colour_CIELAB": {"L*": 75, "a*": -1, "b*": 1, "C*": 1}, "sunlight_absorbed_by_an_opaque_piece_percent": 49, "daylight_through_a_10_nm_film_percent": 23, "width_of_hyperbolic_range_eV": 0.0, "absorption_of_a_small_sphere_in_water_um2_per_um3": {"400 to 700 nm": 12, "700 to 1350 nm": 4.4}, "mean_interband_ε2_from_800_to_2500_nm": 24}, "structure": {"cell": {"a": 6.852, "c": 4.002}, "sites": [["Sc", "3f", 0.4165, 0, 0], ["Ag", "3g", 0.752, 0, 0.5], ["Ge", "2d", "1/3", "2/3", 0.5], ["Si", "1a", 0, 0, 0]], "relaxed_in": "r²SCAN", "starting_structure": "a guess, made by putting other elements into another crystal's structure, and relaxing or resizing it with learned potentials"}, "ground_state": {"method": "r²SCAN", "program": "our DFT code", "energy_above_hull_meV_per_atom": 0, "magnetic_order": "none"}, "repeats": [{"of": "a metal's optical spectrum", "report": ["Where the record gives no value, any figure that this repeat has for it isn't a value either.", "Optical spectrum by independent particles, in VASP with r²SCAN, on the structure that r²SCAN relaxed in our DFT code, without local fields or spin–orbit coupling. It takes from our DFT code what the highest bands add to ε₁. The free electrons' damping isn't calculated, but taken as 0.1 eV. VASP smears the transitions by 0.21 eV, against 0.1 in our DFT code, so more of the lowest ones' absorption can show at 0.5 eV.", "It is a semimetal, whose few free carriers depend on how the Fermi level is smeared. Their plasma energy comes out about 1.5 eV (1.2 across c and 2.0 along c), which is too rough to count as a value, and the plasmon gets none either.", "The transitions between bands give a mean ε₂ of 17 at 0.5 eV, 27 at 1 eV, 19 at 2 eV, 16 at 3 eV and 8.9 at 5 eV. Up to 8 eV, it has a peak of 28 at 1.1 eV. It is already over 1 at 0.3 eV, the lowest energy that is looked at, so no onset is given.", "At 633 nm (1.96 eV) the mean ε is 8.5 + 19i, which carries no surface plasmon at this wavelength, so that the quality −ε₁/ε₂ counts as 0, and a flat surface reflects 48%, as a mean over polarisations. By axis it reflects 49% across c and 46% along c, a contrast of 3 points.", "It reflects 48% at 450 nm, 49% at 550 nm and 48% at 650 nm. In daylight that is a lightness L* of 75, with a* = −1 (red is positive and green negative) and b* = 0 (yellow is positive and blue negative), for a chroma of 1.", "An opaque piece absorbs 50% of sunlight (AM1.5G), and a free film 10 nm thick, with its ε averaged over directions, would pass 23% of daylight.", "A sphere of it in water, far smaller than the wavelength, has a cross-section for absorption, in μm² for each μm³, of 12 from 400 to 700 nm and 4.3 from 700 to 1350 nm, as means over photon energy. It has no strong, clear peak between 0.5 and 5 eV, but rises to 57 by 5 eV. The sphere's plasmon needs ε₁ near −3.5 and a small ε₂.", "From 800 to 2500 nm the transitions between bands give a mean ε₂ of 24. Within that range their ε₂ is 17 at 0.5 eV, 21 at 0.75 eV, 27 at 1 eV, 27 at 1.25 eV and 22 at 1.5 eV.", "From 2.96 eV to 4.45 eV, ε₁ is negative for one polarisation and positive for another, and that is the widest of several such stretches. But to count as hyperbolic it has to be larger in size than ε₂ in both, and no such range is 0.05 eV wide. Within that stretch it comes nearest at 3.22 eV, where ε is −2.0 + 14i across c and 3.9 + 13i along c.", "These values are from the mean of the spectra on several k-meshes, whose plasma energies are 1.5, 1.5 and 1.5 eV."]}], "notes_on_the_results": {"notes": ["In this method it is a semimetal, whose few free carriers depend on how the Fermi level is smeared. Their plasma energy comes out about 1.4 eV (1.0 across c and 1.9 along c), which is too rough to count as a value, and the plasmon gets none either.", "Up to 8 eV, the mean ε₂ of the transitions between bands has a local peak of 30 at 1.1 eV. It is already over 1 at 0.3 eV, the lowest energy that is looked at, so no onset is given.", "At 633 nm, depending on the polarisation, it reflects 49% across c and 46% along c, a contrast of 3 points.", "The absorption of a small sphere of it in water has no strong, clear peak between 0.5 and 5 eV, but rises to 58 μm² per μm³ by 5 eV. The sphere's plasmon needs ε₁ near −3.5 and a small ε₂.", "From 3.62 eV to 4.37 eV, ε₁ is negative for one polarisation and positive for another, and that is the widest of several such stretches. But to count as hyperbolic it has to be larger in size than ε₂ in both, and no such range is 0.05 eV wide. Within that stretch it comes nearest at 3.96 eV, where ε is −0.83 + 11i across c and 1.1 + 10i along c."]}, "run_times": {"this_property": ["Our DFT code, r²SCAN single point with independent-particle optics (9 atoms, 539 k-points, 125 bands, k·p interpolation between the k-points): 70 s on 4 vCPUs (AMD EPYC)."]}}